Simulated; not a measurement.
{"property": "XPS core-level shifts at a defect", "host": "wurtzite AlN", "formula": "AlN", "space_group": "P6_3mc", "defect": "C on a site of N next to a vacancy of N", "symbol": "C_N–v_N(0)", "charge": 0, "series": ["Core-level shifts of C in wurtzite AlN", "Core-level shifts of the host's atoms around a guest on a site of N next to a vacancy of N in wurtzite AlN"], "method": "Every value is calculated by DFT, and not measured, in the plane-wave PAW program VASP 6.6.1. The cell has 160 sites, on a lattice from r²SCAN in our DFT code, with one mean-value k-point, a cutoff of 410 eV and the PAW files Al_GW, C and N. The start is the lowest state of this charge in an earlier search of many sites, shapes and spins, in r²SCAN and HSE06. Its relaxation is in the meta-GGA r²SCAN, as a closed shell. That state's bonds, charges and core levels are used to choose at most three atoms, within 5.5 Å of the defect. On that structure, r²SCAN, the screened hybrid HSE06 and the GGA PBEsol give each one's binding energy as the difference of two total energies (ΔSCF), without and with a whole core hole. Its electron leaves the cell, the valence electrons relax, and the atoms and the other core electrons are held. The hole has no spin, and there is no spin–orbit coupling. Such an energy holds a constant of the PAW file, so only its shift is given, from a reference in the same supercell. Our own code aligns each cell with the perfect one by its far atoms' core levels, and takes out the potential of a charged defect's images, as Kumagai and Oba's point charges (Phys. Rev. B 89, 195205) in the crystal's calculated static permittivity. Bader charges are from critic2, with the smooth valence density summed in the whole density's basins, so they can differ from all-electron ones. The warm-ups start from neutral atoms' density, which in a charged cell draws a harmless warning from VASP's mixer (BRMIX).", "definitions": "A positive shift is to a higher binding energy. It's that between two peaks of one sample, with one Fermi level, in the limit of few defects. A defect that moves the Fermi level also moves all the peaks together, which isn't counted. A charged defect's own potential is counted, with no screening by free carriers or by a nearby defect of the other sign. The initial-state part is from the Kohn–Sham core level in the ground state, and the screening part is the rest, which is negative where the electrons screen the hole better than at the reference. The final state is the one that an SCF with a closed shell reached, and there are no satellites, widths or intensities. Few atoms lie beside a dilute defect, so a shift doesn't show that its peak could be seen. A small v is a vacancy.", "lab_check": "This method missed its lab check, whose mark was a mean miss of 25%. On 36 shifts of a host's atom with one or two known bonds changed, r²SCAN's mean miss was 0.63 eV, or 56% of the measured shifts' mean size (59% in HSE06 and 52% in PBEsol). Of the 34 that were measured at 0.3 eV or more, it gave 33 the right sign and 1 almost no shift, but it gave the smaller shift of Si–H in silicon the wrong sign. All are lines of O, C, Si, Ge or As, so no metal's line was checked, and none was measured at a lone defect in a bulk crystal. They are of the same bond at a surface, at an interface or in a film, where its strain, screening and charge differ. Our shift was too large in 13 of the 14 where our defect was charged (mostly O–H), and too small in 15 of the 22 where it was neutral. On 6 shifts between two forms of a guest, mostly in heavily doped or implanted samples, r²SCAN's mean miss was 2.55 eV (89%), with every sign right. Most of that miss is from two shifts in SiO₂ between forms of opposite charge, which it made about 2.5 times too large.", "known_error": "In our tests in r²SCAN, a cell about twice as large moved 35 shifts at 16 charged defects by a mean 0.02 eV (1.5% of their mean size) and at most 0.08, and 12 shifts at 6 neutral ones by a mean 0.04 eV (6%) and at most 0.15, at a deep defect in silicon. A cutoff of 600 eV with harder PAW files for the light elements moved 20 shifts by a mean 0.01 eV (0.7%). Like atoms' core levels in the perfect cells differ by up to 0.04 eV, and mostly by under 0.01, so a shift of under 0.1 eV means little. Searching 61 defects again, with three times the random moves, found a lower state at 7 of their 183 stable charges (4%).", "notes": ["In our tests on a few gas molecules, the frozen core of this PAW file for Al put two Al 2p shifts a mean 0.15 eV (12%) off all-electron ΔSCF's in PySCF."], "lines": [{"line": "C 1s", "atom": "C1", "which": "the defect's own C", "neighbours_in_r²SCAN": "4 Al at 1.86 to 1.94 Å", "Bader_charge_in_r²SCAN_e": -2.94, "against": "the line of C_N(-1) in the same crystal", "shift_eV": {"r²SCAN": 0.79, "HSE06": 0.79, "PBEsol": 0.75}, "agreement_between_methods": "The three methods agree on the sign. They span 0.04 eV, or 5% of their mean size.", "parts_in_r²SCAN_eV": {"initial_state": 0.92, "screening": -0.13}, "alignment_and_images_included_in_r²SCAN_eV": 0.38, "reference_sites_in_r²SCAN": [{"neighbours": "4 Al at 1.89 to 1.91 Å", "Bader_charge_e": -2.94}]}, {"line": "Al 2p", "atom": "Al2", "which": "the Al whose bonds the defect changes most, or one of several such, which is on or near a site of its own, 1.9 Å from the nearest part of the defect", "neighbours_in_r²SCAN": "1 C at 1.86 Å and 2 N at 1.87 Å", "Bader_charge_in_r²SCAN_e": 2.17, "against": "the line of Al in the perfect crystal", "shift_eV": {"r²SCAN": -0.48, "HSE06": -0.41, "PBEsol": -0.41}, "agreement_between_methods": "The three methods agree on the sign. They span 0.07 eV, or 16% of their mean size.", "parts_in_r²SCAN_eV": {"initial_state": -0.12, "screening": -0.36}, "alignment_and_images_included_in_r²SCAN_eV": -0.03, "reference_sites_in_r²SCAN": [{"neighbours": "4 N at 1.89 to 1.90 Å", "Bader_charge_e": 2.4}]}, {"line": "N 1s", "atom": "N17", "which": "of the N at and around the defect, the one with the largest initial-state shift, which is on or near a site of its own, 3.1 Å from the nearest part of the defect", "neighbours_in_r²SCAN": "4 Al at 1.88 to 1.91 Å", "Bader_charge_in_r²SCAN_e": -2.4, "against": "the line of N in the perfect crystal", "shift_eV": {"r²SCAN": 0.12, "HSE06": 0.13, "PBEsol": 0.12}, "agreement_between_methods": "The three methods agree on the sign. They span 0.01 eV, or 8% of their mean size.", "parts_in_r²SCAN_eV": {"initial_state": 0.23, "screening": -0.11}, "alignment_and_images_included_in_r²SCAN_eV": -0.03, "reference_sites_in_r²SCAN": [{"neighbours": "4 Al at 1.89 to 1.90 Å", "Bader_charge_e": -2.4}]}], "structure_in_r²SCAN": {"shape": "One C lies on a 4-fold site of N, with 4 Al at 1.86 to 1.94 Å. A 4-fold site of N is empty, 3.00 Å from the C.", "largest_force_eV_per_Å": 0.03, "triplet_above_the_closed_shell_at_this_structure_and_k_point_eV": 3.1, "nearest_and_most_shifted_atoms": {"columns": "atom, x, y and z (Å from the defect's middle), Bader charge (e), and initial-state shift (eV; Al 2p, C 1s and N 1s) from its own site in the perfect crystal, or for one of the defect's own atoms from its reference", "rows": ["C1 -0.777 0.449 -1.204 -2.94 +0.92", "Al2 0.799 -0.462 -0.827 +2.17 -0.12", "Al3 -2.352 -0.464 -0.683 +2.37 -0.65", "Al4 -0.775 2.271 -0.682 +2.37 -0.65", "Al5 2.347 0.449 1.803 +1.79 +0.65", "Al6 0.788 -2.261 1.804 +1.82 +0.65", "Al7 -0.821 0.474 1.715 +2.07 +0.74", "Al8 -0.778 0.449 -3.147 +2.37 -0.42", "N9 -0.770 0.443 3.642 -2.40 +0.19", "N10 -0.776 2.284 1.237 -2.40 -0.04", "N11 -2.365 -0.471 1.237 -2.40 -0.03", "N12 2.327 0.445 3.687 -2.40 +0.22", "N13 0.781 -2.239 3.688 -2.40 +0.22", "Al14 0.770 -0.445 4.275 +2.40 +0.09", "N15 2.371 0.439 -1.282 -2.41 +0.10", "N16 -0.770 -3.117 1.203 -2.40 +0.23", "N17 2.315 2.227 1.201 -2.40 +0.23"]}, "references": {"C_N(-1)": "One C lies on a 4-fold site of N, with 4 Al at 1.89 to 1.91 Å."}, "primitive_cell_Å": ["3.1071 0.0000 0.0000", "-1.5536 2.6908 0.0000", "0.0000 0.0000 4.9789"], "supercell_matrix": [[-4, 0, 0], [1, -2, 2], [2, 5, 0]], "nearest_image_Å": 12.4}, "run_times": ["r²SCAN relaxation in VASP, with core levels and a triplet's single point, 2 runs (159 to 160 atoms): 399 to 406 s each on 16 vCPUs (AMD EPYC).", "r²SCAN relaxation of the perfect cell in VASP, with core levels (160 atoms): 205 s on 16 vCPUs (AMD EPYC).", "r²SCAN single point in VASP, and its Bader charges in critic2, 3 runs (159 to 160 atoms): 226 to 312 s each on 16 vCPUs (AMD EPYC, Intel Xeon).", "r²SCAN single points without a core hole and with each, in VASP, from a semilocal warm-up, 4 runs (159 to 160 atoms): 252 to 907 s each on 16 vCPUs (AMD EPYC, Intel Xeon).", "HSE06 single point without a core hole, in VASP, from a semilocal warm-up, 3 runs (159 to 160 atoms): 563 to 636 s each on 16 vCPUs (AMD EPYC, Intel Xeon).", "HSE06 single point with a core hole, in VASP, from a semilocal warm-up, 6 runs (159 to 160 atoms): 383 to 593 s each on 16 vCPUs (AMD EPYC, Intel Xeon).", "PBEsol single points without a core hole and with each, in VASP, from a semilocal warm-up, 4 runs (159 to 160 atoms): 89 to 521 s each on 16 vCPUs (AMD EPYC, Intel Xeon).", "PBEsol single point without a core hole, in VASP, from a semilocal warm-up (160 atoms): 59 s on 16 vCPUs (Intel Xeon)."]}